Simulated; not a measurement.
{"formula": "Tl3NbS4", "space_group": "I-43m", "property": "electronic permittivity and Born charges", "method": {"name": "HSE06 perturbation theory, with the ions held, on the structure from r²SCAN+rVV10", "program": "dft", "known_error": "In our tests of HSE06 on 19 crystals without moments, the electronic permittivity was typically 2% from the measured one, and at worst 35% too low."}, "notes": ["The indices and the reflectance, at normal incidence, hold well below the gap and above the vibrations, and the polarisability is by Clausius and Mossotti's relation.", "Tensors have x along a and y in the plane of a and b, and a Born tensor is that of the atom at its site's listed position, with a row for each direction of the field.", "The structure's stability wasn't tested in HSE06.", "The values leave out spin–orbit coupling.", "The remaining notes are on the crystal's structure and ground state.", "The gap in r²SCAN+rVV10 is typically 20 to 30% too narrow, by our tests.", "With spin–orbit coupling a gap in r²SCAN+rVV10 is usually too narrow, so it needn't be nearer the real one than the gap without."], "structure": {"cell": {"a": 7.638}, "sites": [["Tl", "6b", 0, 0.5, 0.5], ["Nb", "2a", 0, 0, 0], ["S", "8c", 0.1726, 0.1726, 0.1726]], "relaxed_in": "r²SCAN+rVV10", "starting_structure": "a calculated one from the Materials Project"}, "values": {"electronic_permittivity": 6.5, "refractive_index": 2.55, "principal_refractive_indices": [2.55, 2.55, 2.55], "birefringence": 0.0, "reflectance_below_the_gap": 0.191, "electronic_polarisability_Å3_per_formula_unit": 34.4, "electronic_permittivity_tensor": [[6.5, 0, 0], [0, 6.5, 0], [0, 0, 6.5]], "born_charges_e": [{"site": "Tl", "mean": 2.12, "tensor": [[3.7, 0, 0], [0, 1.33, 0], [0, 0, 1.33]]}, {"site": "Nb", "mean": 2.32}, {"site": "S", "mean": -2.17, "tensor": [[-2.17, -0.57, -0.57], [-0.57, -2.17, -0.57], [-0.57, -0.57, -2.17]]}]}, "ground_state": {"method": "r²SCAN+rVV10", "program": "dft", "energy_above_hull_meV_per_atom": 0, "magnetic_order": "none"}, "run_times": {"this_property": ["HSE06 single point (8 atoms, 3×3×3 k-mesh): 10 s on 16 vCPUs (AMD EPYC).", "HSE06 DFPT permittivity and Born charges with their ground state (8 atoms, 3×3×3 k-mesh, further k-points of its own for the field's response): 34 s on 16 vCPUs (AMD EPYC).", "Together these used 12 vCPU-minutes."]}}